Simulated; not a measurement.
{"formula": "K3MnPu2Se6", "space_group": "C2/m", "property": "plasma frequency and Fermi velocity", "method": {"name": "r²SCAN+rVV10", "program": "The DFT code and BoltzTraP2 26.3.1", "known_error": "In our tests on 28 metals, its plasma frequencies missed the measured ones by 13% in the median and were mostly too high, most of all in the magnets Fe and FeSn, at 1.7 and 2.6 times the measured."}, "notes": ["BoltzTraP2 interpolated the bands from 3876 irreducible k-points. The sums over the Fermi surface are at 300 K, without spin–orbit coupling. The plasma frequency is Drude's, unscreened. All electrons are taken to have one mean free path λ, which isn't calculated. Correlations that make electrons heavier are left out.", "In reality an actinide's 5f bands are much changed by spin–orbit coupling and by correlation, which are left out, so these figures are only a rough guide wherever those bands reach the Fermi level.", "These are the figures of the magnetic order that is given, and can change much with that order.", "The remaining notes are on the crystal's structure and ground state.", "A partly filled 5f shell has several states in r²SCAN, and a calculation can end in one that is up to 0.1 eV per atom above the lowest, with another gap and another ranking of the magnetic orders.", "r²SCAN puts the filled 5f levels of plutonium too high and the empty ones too low, which can close a gap, and then makes its magnetic order unreliable.", "Without a U, r²SCAN+rVV10 can turn an insulating sulfide or selenide with moments into a metal, as r²SCAN did GaV₄S₈ in our tests, though most such metals had no gap in HSE06 either.", "r²SCAN+rVV10 can give a metal moments that are too large, or that the real one lacks, and can choose the wrong order."], "caution": "Some of these results are doubtful; see the notes after them.", "structure": {"cell": {"a": 7.176, "b": 12.526, "c": 7.905, "beta": 108}, "sites": [["K", "2a", 0, 0, 0], ["K", "4g", 0, 0.3324, 0], ["Mn", "2d", 0, 0.5, 0.5], ["Pu", "4h", 0, 0.1664, 0.5], ["Se", "4i", 0.2414, 0, 0.7062], ["Se", "8j", 0.229, 0.3388, 0.702]], "relaxed_in": "r²SCAN+rVV10", "starting_structure": "a calculated one from the Alexandria database"}, "values": {"plasma_frequency_eV": 0.41, "rms_fermi_velocity_1e5_m_per_s": 0.91, "resistivity_times_mean_free_path_1e-16_ohm_m2": 301, "lowest_plasma_frequency_eV": 0.1, "highest_plasma_frequency_eV": 0.63, "resistivity_times_mean_free_path_along_best_axis_1e-16_ohm_m2": 135, "resistivity_times_mean_free_path_along_worst_axis_1e-16_ohm_m2": null, "spin_polarisation_of_current_percent": 100}, "ground_state": {"method": "r²SCAN+rVV10", "program": "dft", "energy_above_hull_meV_per_atom": 27, "magnetic_order": "ferromagnetic", "kind_of_order_is_decided_in_this_method": false}, "notes_on_the_results": {"notes": ["The plasma frequency is 0.63 eV along a, 0.30 along b and 0.10 normal to the ab plane, with a root mean square of 0.41.", "The resistivity times λ is 135 × 10⁻¹⁶ Ω m² along a, 455 along b and 2800 normal to the ab plane, with a harmonic mean of 301. A product of over 999 isn't given as a value, since it is only rough, and the k-mesh's noise can make it far too low.", "The mean plasma frequency is 0.41 eV for the majority spin and 0.00 eV for the minority spin, which add in squares. In these sums the two spins have 0.21 and 0.00 states per eV and atom. With one relaxation time, the current's spin polarisation is 100%, in favour of the majority spin.", "A plasma frequency under 0.2 eV may be mostly the k-mesh's noise.", "In this method it has few carriers, whose number rests on a slight overlap of the bands, so these figures are only rough.", "The remaining notes are on the crystal's structure and ground state.", "The ground state's moments on plutonium are the spins alone, without the orbital moments that spin–orbit coupling brings. The real moments on plutonium, and their order, may be quite different, or they may vanish.", "The magnetic order is undecided, since the lowest states are too close to rank with confidence.", "Spin–orbit coupling takes the ground state's density of states at the Fermi level from 0.29 to 0.42 per eV per atom."]}, "run_times": {"this_property": ["r²SCAN+rVV10 single point with band energies, 17 runs (12 atoms, 288 k-points, spin-polarised): from 3.8 min (bands at 77 k-points) to 10 min (bands at 554 k-points) on 16 vCPUs (Intel Xeon), summing to 1.8 h.", "BoltzTraP2, band interpolation and Boltzmann transport, 4 runs (12 atoms, 7 bands): from 4 s (77 irreducible k-points) to 12 s (1,379 irreducible k-points) on 4 vCPUs (AMD EPYC), summing to 24 s.", "BoltzTraP2, band interpolation and Boltzmann transport (12 atoms, 7 bands, 3,876 irreducible k-points): 36 s on 32 vCPUs (AMD EPYC).", "Together these used 28 vCPU-hours."]}}